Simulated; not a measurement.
{"series": "Loss of OH from P(OH)Z2 as a radical, in the gas", "what_changes": "the ligand Z, which stays", "about": "These values are gathered from the members' own records, and the series may have further members that aren't given here. A pair of members is compared in the methods that have both. The methods disagree on it if two put it in opposite orders, each by more than any stated margin, and it's otherwise too close to tell if one is within that margin. Signs are counted likewise. A percentage is null where the mean size is within the margin. Agreement between methods doesn't show that they're right.", "quantities": [{"quantity": "the reaction's enthalpy at 298 K, in kJ/mol", "methods_and_checks": ["Single points, in Gaussian bases, on PBE0-D3(BJ) structures, with shared vibrational and spin–orbit terms. CCSD(T) is in a triple-zeta basis, with MP2's correction to quadruple zeta. A member may never have been made. The check that follows covers only the members that are marked as within it. On 36 measured main-group bond enthalpies (nearly all to H, halogens or alkyls, and none of them to Ga or In), ωB97M-V is off by a mean of 10 kJ/mol (3.1%), and passes the marks that were set beforehand."], "members": [{"member": "PH2(OH) (Z = H)", "ωB97M-V": 375.9, "PBE0-D3(BJ)": 359.8, "r²SCAN-D4": 353.0, "ωB97M(2)": 375.7, "CCSD(T)": 367.4}, {"member": "PMe2(OH) (Z = Me)", "ωB97M-V": 408.5, "PBE0-D3(BJ)": 388.7, "r²SCAN-D4": 384.7, "ωB97M(2)": 409.3, "CCSD(T)": 401.4}, {"member": "PCl2(OH) (Z = Cl)", "ωB97M-V": 410.4, "PBE0-D3(BJ)": 391.3, "r²SCAN-D4": 389.0, "ωB97M(2)": 410.7, "CCSD(T)": 402.5}, {"member": "P(OH)3 (Z = OH, hydroxo)", "ωB97M-V": 443.2, "PBE0-D3(BJ)": 424.5, "r²SCAN-D4": 423.0, "ωB97M(2)": 444.5, "CCSD(T)": 440.1}], "agreement": {"margin": 4.0, "all methods": {"on_each_member's_sign": {"agree": 4, "disagree": 0}, "on_each_pair's_order": {"agree": 5, "disagree": 0, "too_close_to_tell": 1}}, "PBE0-D3(BJ) against ωB97M-V": {"on_each_member's_sign": {"agree": 4, "disagree": 0}, "on_each_pair's_order": {"agree": 5, "disagree": 0, "too_close_to_tell": 1}, "mean_difference": -18.4, "mean_absolute_difference_as_percent_of_the_mean_size": 4.5, "mean_absolute_difference_in_changes_between_members_as_percent_of_their_mean_size": 5.6}, "r²SCAN-D4 against ωB97M-V": {"on_each_member's_sign": {"agree": 4, "disagree": 0}, "on_each_pair's_order": {"agree": 5, "disagree": 0, "too_close_to_tell": 1}, "mean_difference": -22.1, "mean_absolute_difference_as_percent_of_the_mean_size": 5.4, "mean_absolute_difference_in_changes_between_members_as_percent_of_their_mean_size": 6.0}, "ωB97M(2) against ωB97M-V": {"on_each_member's_sign": {"agree": 4, "disagree": 0}, "on_each_pair's_order": {"agree": 5, "disagree": 0, "too_close_to_tell": 1}, "mean_difference": 0.55, "mean_absolute_difference_as_percent_of_the_mean_size": 0.2, "mean_absolute_difference_in_changes_between_members_as_percent_of_their_mean_size": 2.5}, "CCSD(T) against ωB97M-V": {"on_each_member's_sign": {"agree": 4, "disagree": 0}, "on_each_pair's_order": {"agree": 5, "disagree": 0, "too_close_to_tell": 1}, "mean_difference": -6.65, "mean_absolute_difference_as_percent_of_the_mean_size": 1.6, "mean_absolute_difference_in_changes_between_members_as_percent_of_their_mean_size": 8.3}}}, {"quantity": "the length of the bond that breaks, in Å", "methods_and_checks": ["Relaxed in PBE0-D3(BJ), in the DFT code. On 33 measured gas-phase bond lengths, PBE0-D3(BJ) is off by a mean of 0.009 Å (0.5%), and passes the marks that were set beforehand."], "members": [{"member": "PH2(OH) (Z = H)", "PBE0-D3(BJ)": 1.657}, {"member": "PMe2(OH) (Z = Me)", "PBE0-D3(BJ)": 1.664}, {"member": "PCl2(OH) (Z = Cl)", "PBE0-D3(BJ)": 1.604}, {"member": "P(OH)3 (Z = OH, hydroxo)", "PBE0-D3(BJ)": 1.645}]}]}